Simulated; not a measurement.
{"formula": "C4H5BrN2S", "space_group": "Pca2_1", "property": "effective masses", "method": {"name": "r²SCAN+rVV10 without spin–orbit coupling or phonons, as the bare bands' conductivity masses, averaged over each edge's carriers at 300 K", "program": "The DFT code and BoltzTraP2 26.3.1"}, "notes": ["A carrier's mass is the harmonic mean over directions.", "The distance to the next band is the least at one k-point, among the states within 0.1 eV of the edge.", "A density-of-states mass gives the effective density of states at 300 K, and can lie under the conductivity mass where a band isn't parabolic.", "Spin–orbit coupling splits a degenerate valence top, and can make the holes' density-of-states mass lighter.", "Values are capped at 50 mₑ. A heavier mass is only rough, and the interpolation's noise can make it far too light.", "Coordinates of k are in the reciprocal axes of the conventional cell.", "The remaining notes are on the crystal's structure and ground state.", "In a crystal of molecules, the gap in r²SCAN+rVV10 was typically 35 to 45% narrower than by G₀W₀ in our tests."], "caution": "Some of these results are doubtful; see the notes after them.", "values": {"electron_mass_mₑ": 24, "electron_masses_by_direction_mₑ": {"along b": 14, "along c": 24, "along a": "over 50"}, "electron_density_of_states_mass_mₑ": 21, "effective_density_of_conduction_states_at_300_K_per_cm3": 2.3e+21, "conduction_bottom_at": "near k = (0, 0.33, 0)", "distance_to_the_next_conduction_band_eV": 0.0, "hole_mass_mₑ": 5.8, "hole_masses_by_direction_mₑ": {"along c": 3.2, "along b": 8.9, "along a": 10}, "hole_density_of_states_mass_mₑ": 6.4, "effective_density_of_valence_states_at_300_K_per_cm3": 4.1e+20, "valence_top_at": "zone-boundary point k = (0.5, 0, 0)", "distance_to_the_next_valence_band_eV": 0.0}, "structure": {"cell": {"a": 13.971, "b": 4.582, "c": 10.317}, "sites": [["C", "4a", 0.0767, 0.0852, 0], ["C", "4a", 0.081, 0.8771, 0.9033], ["C", "4a", 0.1711, 0.7977, 0.8625], ["C", "4a", 0.2475, 0.1107, 0.0174], ["H", "4a", 0.0101, 0.1691, 0.039], ["H", "4a", 0.0172, 0.7838, 0.8612], ["H", "4a", 0.1486, 0.3505, 0.1241], ["H", "4a", 0.1844, 0.6415, 0.7852], ["H", "4a", 0.1845, 0.8421, 0.3838], ["N", "4a", 0.1567, 0.1985, 0.0495], ["N", "4a", 0.2492, 0.9103, 0.9188], ["S", "4a", 0.1548, 0.232, 0.5906], ["Br", "4a", 0.0783, 0.6493, 0.255]], "relaxed_in": "r²SCAN+rVV10", "starting_structure": "a measured one from the Crystallography Open Database"}, "ground_state": {"method": "r²SCAN+rVV10", "program": "dft", "energy_above_hull_meV_per_atom": 215, "magnetic_order": "none"}, "notes_on_the_results": {"notes": ["Electrons, whose edge lies at a point near k = (0, 0.33, 0): 14.2 mₑ along b, 24.0 along c and 92 along a, with a harmonic mean of 24.4. Their density-of-states mass, with all bands and valleys, is 20.6 mₑ. At the edge's own wavevector, the next band lies 0.04 eV higher. Among the states within 0.1 eV of the edge, that vertical distance falls to zero.", "Two bands meet at the valence top, to within 5 meV.", "HSE06 puts the valence top at Γ, so the holes' masses may differ from these."], "on_the_method": {"known_error": "We have no test on crystals of molecules or on bands as narrow as its electrons' and holes', whose masses depend strongly on the functional, and whose real carriers often hop as small polarons."}}, "run_times": {"this_property": ["r²SCAN+rVV10 single point with band energies, 6 runs (52 atoms, 16 k-points): from 10 s (bands at 2 k-points) to 3.0 min (bands at 320 k-points) on 16 vCPUs, summing to 6.9 min.", "BoltzTraP2, band interpolation and Boltzmann transport (52 atoms, 14 bands, 268 irreducible k-points): 6 s on 4 vCPUs (AMD EPYC).", "Together these used 1.9 vCPU-hours."]}}